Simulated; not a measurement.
{"formula": "VMn6Al5", "space_group": "Immm", "property": "Bader charges", "method": {"name": "r²SCAN, with Bader's analysis of the density", "program": "our DFT code", "known_error": "In our tests on over 100 crystals, our DFT code's and VASP's mean charges of an element differed by 0.01 e in the median, and by about 0.3 e at most, in perchlorates, where our DFT code's match a calculation with all the electrons."}, "notes": ["A Bader charge is not an oxidation state: in a salt it's usually smaller, and in an alloy it also counts how the atoms share the space.", "Our own script averages the atoms' charges, and gives any maximum of the density on a bond between two like atoms of a non-metal or metalloid to those atoms.", "Electrons between the atoms, as in an electride, count as an atom's unless the density has a maximum there.", "The remaining notes are on the crystal's structure and ground state.", "r²SCAN can give a metal moments that are too large, or that the real one lacks, and can choose the wrong order.", "r²SCAN's large moments on Mn made several metals' volumes over 5% too large in our tests."], "structure": {"cell": {"a": 4.292, "b": 6.058, "c": 12.889}, "sites": [["V", "2a", 0, 0, 0], ["Mn", "4h", 0, 0.2524, 0.5], ["Mn", "8l", 0, 0.2492, 0.1669], ["Al", "2d", 0.5, 0, 0.5], ["Al", "4i", 0, 0, 0.3337], ["Al", "4j", 0.5, 0, 0.1647]], "relaxed_in": "r²SCAN", "starting_structure": "a calculated one from the Alexandria database"}, "values": {"mean_charges_e": {"V": 0.63, "Mn": -0.53, "Al": 0.5}, "mean_basin_volumes_Å3": {"V": 11.9, "Mn": 15.9, "Al": 12.1}}, "ground_state": {"method": "r²SCAN", "program": "our DFT code", "energy_above_hull_meV_per_atom": 42, "magnetic_order": "ferrimagnetic"}, "run_times": {"this_property": ["Our DFT code, r²SCAN single point with Bader charges (12 atoms, 540 k-points, spin-polarised): 32 s on 16 vCPUs (AMD EPYC)."]}}